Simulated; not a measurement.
{"formula": "LaBiSe3", "space_group": "Pnma", "property": "orbital make-up of the electronic states", "method": {"name": "r²SCAN+rVV10, with Löwdin's projections of the states", "program": "our DFT code", "known_error": "In our tests on 61 crystals, our DFT code and VASP agreed within 0.05 eV on a centre and 1 point on a share nine times in ten, but another choice of orbitals often changes a share by 10 to 60% of itself, and typically moves a centre by 0.1 eV, or by 0.3 for an early metal's d and 0.7 for a metal's p."}, "notes": ["Our DFT code projects the states on free atoms' orbitals, made orthogonal by Löwdin's method, and our own script averages over energy, so counts and shares are approximate.", "A shell's centre is the mean energy of the middle 80% of its filled states, over all its element's atoms, and its marks are the means around their 10% and 90% points. Its count includes its share of the bonds, so a formally empty shell has one too.", "Energies are from the valence-band top, and states are counted down to −12 eV, or −17 for La 5d, Bi 6s, Bi 6p and Se 4p. A shell may have gaps between its marks, so its centre is a mean and needn't be a level. Weight in a distant band can pull a mark far out, and the centre too.", "The shares of the highest filled and the lowest empty state are means over any states that are degenerate with them. Those within 0.3 eV can differ, since a flatter band nearby can outweigh that state.", "The rest of the states lies in shells that aren't named, such as most elements' outer s, or in no orbital, as between the atoms. Most metals' empty p shells aren't projected on, so their neighbours' counts and shares take in part of that weight.", "The d shell of La is wide enough to take in part of the neighbours' states, so its weight in the filled states can be too high.", "The f shell of La is empty in the free atom, so its count is mixed in from other states, and its weight in the filled states depends much on the projection.", "r²SCAN puts the empty f levels of La too low, so their share of the lowest empty states can be too high.", "These states are calculated without spin–orbit coupling, which would split Bi 6p and Se 4p.", "The remaining notes are on the crystal's structure and ground state.", "Without spin–orbit coupling, the gap in r²SCAN+rVV10 of a compound of Pb, Bi or Po can be far wider than the real one, as it is in PbTe and Bi₂Te₃.", "With spin–orbit coupling a gap in r²SCAN+rVV10 is usually too narrow, so it needn't be nearer the real one than the gap without."], "caution": "The crystal's structure or ground state is in some doubt; see the notes after the results.", "values": {"filled_shells": {"La 5d": {"electrons_per_atom": 1.8, "centre_eV": null, "lower_mark_eV": null, "upper_mark_eV": -1.0}, "La 4f": {"electrons_per_atom": 0.2, "centre_eV": -1.55, "lower_mark_eV": -3.2, "upper_mark_eV": -0.5}, "Bi 6s": {"electrons_per_atom": 2.0, "centre_eV": -10.27, "lower_mark_eV": -13.3, "upper_mark_eV": -3.9}, "Bi 6p": {"electrons_per_atom": 2.2, "centre_eV": null, "lower_mark_eV": null, "upper_mark_eV": -1.7}, "Se 4p": {"electrons_per_atom": 4.6, "centre_eV": -2.19, "lower_mark_eV": -4.3, "upper_mark_eV": -0.6}}, "shares_within_0.3_eV_of_the_valence_band_top_percent": {"Se 4p": 85, "La 5d": 5, "Bi 6s": 3, "La 4f": 2, "Bi 6p": 2, "the rest": 2}, "shares_within_0.3_eV_of_the_conduction_band_bottom_percent": {"La 5d": 40, "Bi 6p": 24, "Se 4p": 15, "La 4f": 10, "the rest": 11}, "shares_of_the_highest_filled_state_percent": {"Se 4p": 86, "La 5d": 6, "La 4f": 3, "Bi 6p": 2, "Bi 6s": 1, "the rest": 2}, "shares_of_the_lowest_empty_state_percent": {"La 5d": 51, "Se 4p": 15, "Bi 6p": 11, "La 4f": 9, "the rest": 14}}, "structure": {"cell": {"a": 8.023, "b": 4.188, "c": 16.242}, "sites": [["La", "4c", 0.1319, 0.25, 0.1987], ["Bi", "4c", 0.2806, 0.25, 0.9547], ["Se", "4c", 0.0039, 0.25, 0.3933], ["Se", "4c", 0.1559, 0.25, 0.7818], ["Se", "4c", 0.3742, 0.25, 0.5643]], "relaxed_in": "r²SCAN+rVV10", "starting_structure": "a calculated one from the Alexandria database"}, "ground_state": {"method": "r²SCAN+rVV10", "program": "our DFT code", "energy_above_hull_meV_per_atom": 22, "magnetic_order": "none"}, "notes_on_the_results": {"notes": ["Part of La 5d lies far down, among the s bands, which pull its lower mark down to −11.7 eV, and can pull its centre too, which comes out at −3.35 eV, so neither is given as a value.", "Part of Bi 6p lies far down, among the s bands, which pull its lower mark down to −10.5 eV, and can pull its centre too, which comes out at −3.94 eV, so neither is given as a value.", "The remaining notes are on the crystal's structure and ground state.", "The ground state's band edges weren't searched for again with spin–orbit coupling, so its gap with that may be too wide."]}, "run_times": {"this_property": ["Our DFT code, r²SCAN+rVV10 single point with density of states (20 atoms, 54 k-points, 364-point k-mesh for the density of states): 62 s on 16 vCPUs (AMD EPYC)."]}}